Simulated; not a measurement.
{"formula": "C2H14N2Nd2O16S4", "space_group": "P2_1/c", "property": "electric field gradients and quadrupole couplings", "method": {"name": "r²SCAN+rVV10", "program": "our DFT code", "known_error": "In our tests on 74 crystals, 83 quadrupole couplings of various elements lay typically 10% from the measured ones, and within 25% four times in five, though small ones can be far off."}, "notes": ["The gradients are for atoms at rest. Vzz is the tensor's principal value of largest size. A coupling is the size of eQVzz/h, for the isotope's tabulated quadrupole moment Q (Stone, IAEA, INDC(NDS)-0833, 2021). A site's number counts its element's sites in the structure's order.", "Our tests had no ²H, and no ¹⁴N in a molecule. Where water or a CH₃, NH₃ or NH₄ group turns, a measured coupling is an average, and can be far smaller.", "Any hyperfine field from the 4f moments of Nd is left out.", "The remaining notes are on the crystal's structure and ground state.", "Nd is calculated as trivalent, with its 4f electrons held in the core, so their moment and levels are left out. Its PAW file is pslibrary's, regenerated with an added f projector that was set by agreement with VASP.", "The gap in r²SCAN+rVV10 is usually too narrow, but the 4f levels that are left out, above all Pr's and Tb's, can really lie inside a wide gap, and make the real one narrower still."], "values": {"sites": {"N": {"Vzz_1e21_V_per_m2": 2.53, "asymmetry": 0.19, "Vzz_axis": "towards a neighbouring C", "isotope": "14N", "quadrupole_coupling_size_MHz": 1.25, "highest_NQR_line_MHz": 0.997}, "H1": {"Vzz_1e21_V_per_m2": 2.64, "asymmetry": 0.08, "isotope": "2H", "quadrupole_coupling_size_MHz": 0.182, "highest_NQR_line_MHz": 0.14}, "H2": {"Vzz_1e21_V_per_m2": 2.62, "asymmetry": 0.07, "isotope": "2H", "quadrupole_coupling_size_MHz": 0.181, "highest_NQR_line_MHz": 0.139}, "H3": {"Vzz_1e21_V_per_m2": 3.35, "asymmetry": 0.14, "isotope": "2H", "quadrupole_coupling_size_MHz": 0.231, "highest_NQR_line_MHz": 0.182}, "H4": {"Vzz_1e21_V_per_m2": 2.64, "asymmetry": 0.08, "isotope": "2H", "quadrupole_coupling_size_MHz": 0.182, "highest_NQR_line_MHz": 0.14}, "H5": {"Vzz_1e21_V_per_m2": 2.59, "asymmetry": 0.08, "isotope": "2H", "quadrupole_coupling_size_MHz": 0.179, "highest_NQR_line_MHz": 0.138}, "H6": {"Vzz_1e21_V_per_m2": 3.56, "asymmetry": 0.12, "isotope": "2H", "quadrupole_coupling_size_MHz": 0.246, "highest_NQR_line_MHz": 0.192}, "H7": {"Vzz_1e21_V_per_m2": 2.9, "asymmetry": 0.06, "isotope": "2H", "quadrupole_coupling_size_MHz": 0.201, "highest_NQR_line_MHz": 0.154}, "Nd": {"Vzz_1e21_V_per_m2": null}, "C": {"Vzz_1e21_V_per_m2": 3.66, "asymmetry": 0.36}, "S1": {"Vzz_1e21_V_per_m2": 1.38, "asymmetry": 0.65, "isotope": "33S", "quadrupole_coupling_size_MHz": 2.32, "highest_NQR_line_MHz": 1.24}, "S2": {"Vzz_1e21_V_per_m2": -21.3, "asymmetry": 0.13, "isotope": "33S", "quadrupole_coupling_size_MHz": 35.7, "highest_NQR_line_MHz": 17.9}, "O1": {"Vzz_1e21_V_per_m2": 13.1, "asymmetry": 0.07, "isotope": "17O", "quadrupole_coupling_size_MHz": 8.09, "highest_NQR_line_MHz": 2.42}, "O2": {"Vzz_1e21_V_per_m2": 13.5, "asymmetry": 0.13, "isotope": "17O", "quadrupole_coupling_size_MHz": 8.38, "highest_NQR_line_MHz": 2.5}, "O3": {"Vzz_1e21_V_per_m2": -13.4, "asymmetry": 0.77, "isotope": "17O", "quadrupole_coupling_size_MHz": 8.31, "highest_NQR_line_MHz": 2.28}, "O4": {"Vzz_1e21_V_per_m2": 13.7, "asymmetry": 0.07, "isotope": "17O", "quadrupole_coupling_size_MHz": 8.48, "highest_NQR_line_MHz": 2.54}, "O5": {"Vzz_1e21_V_per_m2": 13.7, "asymmetry": 0.12, "isotope": "17O", "quadrupole_coupling_size_MHz": 8.5, "highest_NQR_line_MHz": 2.54}, "O6": {"Vzz_1e21_V_per_m2": 11.9, "asymmetry": 0.23, "isotope": "17O", "quadrupole_coupling_size_MHz": 7.38, "highest_NQR_line_MHz": 2.19}, "O7": {"Vzz_1e21_V_per_m2": 12.1, "asymmetry": 0.05, "isotope": "17O", "quadrupole_coupling_size_MHz": 7.51, "highest_NQR_line_MHz": 2.25}, "O8": {"Vzz_1e21_V_per_m2": 12.7, "asymmetry": 0.27, "isotope": "17O", "quadrupole_coupling_size_MHz": 7.84, "highest_NQR_line_MHz": 2.32}}}, "structure": {"cell": {"a": 9.023, "b": 6.913, "c": 13.046, "beta": 92.35}, "sites": [["N", "4e", 0.1348, 0.0446, 0.3964], ["H", "4e", 0.0643, 0.7002, 0.9761], ["H", "4e", 0.0584, 0.0451, 0.3348], ["H", "4e", 0.1003, 0.1214, 0.1498], ["H", "4e", 0.1541, 0.5211, 0.0533], ["H", "4e", 0.1627, 0.1885, 0.409], ["H", "4e", 0.1731, 0.0535, 0.0462], ["H", "4e", 0.2266, 0.532, 0.8755], ["Nd", "4e", 0.4337, 0.2261, 0.1783], ["C", "4e", 0.0743, 0.5449, 0.9894], ["S", "4e", 0.1806, 0.5548, 0.3185], ["S", "4e", 0.4576, 0.7096, 0.0828], ["O", "4e", 0.0506, 0.659, 0.2734], ["O", "4e", 0.1392, 0.0458, 0.9127], ["O", "4e", 0.1937, 0.1061, 0.1147], ["O", "4e", 0.2331, 0.0879, 0.7431], ["O", "4e", 0.3002, 0.6986, 0.3426], ["O", "4e", 0.4283, 0.2427, 0.4967], ["O", "4e", 0.4692, 0.0523, 0.3448], ["O", "4e", 0.4706, 0.6166, 0.6563]], "relaxed_in": "r²SCAN+rVV10", "starting_structure": "a measured one from the Crystallography Open Database"}, "ground_state": {"method": "r²SCAN+rVV10", "program": "our DFT code", "energy_above_hull_meV_per_atom": 68, "magnetic_order_without_4f_moments": "none"}, "notes_on_the_results": {"notes": ["In 10²¹ V/m², Vzz comes out as −5.74 (asymmetry 0.53) at Nd. That isn't given as a value, since the 4f electrons are frozen as a round shell, which leaves out their own gradient.", "By Löwdin's projections, N's p orbital along the axis of Vzz holds 1.26 electrons, and the two across it 1.41 each on average. These counts move charge from anions to cations, so they compare only between sites with like neighbours, and to about 0.03 electron. In our tests an imbalance of under 0.2 electron followed the gradient poorly."]}, "run_times": {"this_property": ["Our DFT code, r²SCAN+rVV10 single point with electric field gradients (80 atoms, 48 k-points): 42 s on 16 vCPUs (AMD EPYC).", "Our DFT code, r²SCAN+rVV10 single point (80 atoms, 48 k-points): 47 s on 16 vCPUs (AMD EPYC).", "Together these used 24 vCPU-minutes."]}}